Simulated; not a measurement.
{"formula": "YbPd5Ga2", "space_group": "I4/mmm", "property": "orbital make-up of the electronic states", "method": {"name": "r²SCAN, with Löwdin's projections of the states", "program": "our DFT code", "known_error": "In our tests on 61 crystals, our DFT code and VASP agreed within 0.05 eV on a centre and 1 point on a share nine times in ten, but another choice of orbitals often changes a share by 10 to 60% of itself, and typically moves a centre by 0.1 eV, or by 0.3 for an early metal's d and 0.7 for a metal's p."}, "notes": ["Our DFT code projects the states on free atoms' orbitals, made orthogonal by Löwdin's method, and our own script averages over energy, so counts and shares are approximate.", "A shell's centre is the mean energy of the middle 80% of its filled states, over all its element's atoms, and its marks are the means around their 10% and 90% points. Its count includes its share of the bonds, so a formally empty shell has one too.", "Energies are from the Fermi level, and states are counted down to −12 eV, or −17 for Yb 5d, Ga 4s and Ga 4p. A shell may have gaps between its marks, so its centre is a mean and needn't be a level. Weight in a distant band can pull a mark far out, and the centre too.", "Densities of states are of both spins, and are converged to about 5%, except beside narrow peaks and in dips. Those at the Fermi level are averaged over about 0.1 eV, so beside a steep edge they take in its tail.", "The rest of the states lies in shells that aren't named, such as most elements' outer s, or in no orbital, as between the atoms. Most metals' empty p shells aren't projected on, so their neighbours' counts and shares take in part of that weight.", "The d shell of Yb is wide enough to take in part of the neighbours' states, so its weight in the filled states and at the Fermi level can be too high.", "These states are calculated without spin–orbit coupling, which would split Yb 4f.", "The remaining notes are on the crystal's structure and ground state.", "r²SCAN binds trivalent Yb too weakly, by about 0.6 eV for each Yb atom beyond its usual error, and divalent YbCl₂ by 0.4, in our tests against measurement. It also puts Yb's filled 4f levels too high, which narrows the gap of a compound of divalent Yb or closes it.", "r²SCAN can give a metal moments that are too large, or that the real one lacks, and can choose the wrong order."], "caution": "The crystal's structure or ground state is in some doubt; see the notes after the results.", "values": {"filled_shells": {"Yb 5d": {"electrons_per_atom": 1.9, "centre_eV": -2.95, "lower_mark_eV": -5.5, "upper_mark_eV": -0.5}, "Yb 4f": {"electrons_per_atom": 13.5, "centre_eV": -1.06, "lower_mark_eV": -1.7, "upper_mark_eV": -0.5}, "Pd 4d": {"electrons_per_atom": 9.3, "centre_eV": -3.18, "lower_mark_eV": -4.8, "upper_mark_eV": -1.6}, "Ga 4s": {"electrons_per_atom": 1.0, "centre_eV": -7.53, "lower_mark_eV": -10.0, "upper_mark_eV": -2.2}, "Ga 4p": {"electrons_per_atom": 2.1, "centre_eV": -4.23, "lower_mark_eV": -8.1, "upper_mark_eV": -0.6}}, "states_at_the_fermi_level_per_eV_per_atom": 0.86, "mean_states_per_eV_per_atom_in_ranges_from_the_fermi_level": {"−1.5 to 0 eV": 1.5, "−0.3 to 0 eV": 0.58, "0 to 0.3 eV": 0.51, "0 to 1.5 eV": 0.3}, "shares_at_the_fermi_level_percent": {"Yb 4f": 57, "Pd 4d": 16, "Ga 4p": 11, "Yb 5d": 7, "Ga 4s": 2, "the rest": 7}, "states_at_the_fermi_level_per_eV_per_atom_of_its_element": {"Yb 5d": 0.47, "Yb 4f": 3.96, "Pd 4d": 0.22, "Ga 4s": 0.07, "Ga 4p": 0.36}}, "structure": {"cell": {"a": 4.127, "c": 14.804}, "sites": [["Yb", "2a", 0, 0, 0], ["Pd", "2b", 0, 0, 0.5], ["Pd", "8g", 0, 0.5, 0.1437], ["Ga", "4e", 0, 0, 0.2536]], "relaxed_in": "r²SCAN", "starting_structure": "a guess, made by putting other elements into another crystal's structure, and relaxing or resizing it with learned potentials"}, "ground_state": {"method": "r²SCAN", "program": "our DFT code", "energy_above_hull_meV_per_atom": 20, "magnetic_order": "antiferromagnetic", "kind_of_order_is_decided_in_this_method": false}, "notes_on_the_results": {"notes": ["Within 1.5 eV of the Fermi level the density of states, per eV and atom and averaged over about 0.1 eV, is highest (4.99) at −1.15 eV. It stays above half of that from −1.28 to −1.02 eV. Within 1.5 eV of the Fermi level it is lowest (0.20) at +1.05 eV.", "The remaining notes are on the crystal's structure and ground state.", "The magnetic order is undecided, since the lowest states are too close to rank with confidence."]}, "run_times": {"this_property": ["Our DFT code, r²SCAN single point with density of states (16 atoms, 243 k-points, 1,280-point k-mesh for the density of states, spin-polarised): 89 s on 16 vCPUs (Intel Xeon)."]}}